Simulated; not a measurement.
{"film": "amorphous Ga₂O₃", "defect": "one added H", "method": "Plane-wave PAW DFT in VASP 6.6.1, with the potentials In_d, Ga_d_GW, Zn, O and H, at 450 eV, in a periodic amorphous cell of about 72 metal atoms, made self-consistent at the one k-point (¼, ¼, ¼). Each run begins with a rough one in PBEsol, which in a charged cell gives a BRMIX warning, as it starts from neutral atoms. Every run is a single point at a structure that r²SCAN relaxed in our DFT code, in a cell that a learned potential had quenched. A defect's structure is a minimum from a search about one site. It needn't be the lowest there, nor its charge the stable one. The cell has one defect for about 100 O, and a uniform background cancels any charge. Its O are matched to the perfect film's by the least movement, which also names any vacant site, and a distance from the defect is from the nearest of that site and its H. r²SCAN and LAK are meta-GGAs, and HSE06 is a screened hybrid. A shift is a core electron's binding energy, as XPS sees it, less its element's mean in the perfect cell. An initial-state shift has no hole, and is that of the depth of r²SCAN's 1s level, for the metals too. A shift with the hole comes from the cost in total energy of taking an electron from one atom's O 1s, In 3d, Ga 2p or Zn 2p shell and out of the cell, while the valence electrons relax, without spin, and the atoms and the other core electrons are held. That cost less the 1s level's depth is set against its mean over eight O, or two atoms of that metal, drawn at random from the perfect cell, and the difference is added to the initial-state shift. A defect's cell is aligned with the perfect one on the levels of the half of the atoms that lie furthest from the defect. The atoms described are any hydroxyl's O, the nearest metal to any H on metal and, where electrons are trapped, the nearby metal or pair of metals whose spheres gain most s electrons in r²SCAN. Beside an H, those must also match the metals that hold the electrons in our DFT code. If that leaves no O or no metal, the most changed one is added, which is that within 4 Å whose 1s level the defect moves most, up or down. In, Ga and Zn count as bonded to O within 2.65, 2.35 and 2.5 Å, and to H within 2.45, 2.2 and 2.25, and H to O within 1.3.", "film's_making": "The film is modelled by 8 cubic, periodic and stoichiometric cells of 180 atoms, with no surface and no hydrogen of their own. A learned potential cooled each from a melt, at 10 K/ps from 1,900 to 700 K, at no pressure. r²SCAN relaxed the cells to zero pressure, though a cube keeps a shear stress of about 1 GPa, and aged them: it put a vacancy (neutral, and +2) or a proton at each O, or a hydride beside each metal atom, relaxed, undid that and relaxed again, and kept any form that was over 0.04 eV lower with no O–O or metal–metal bond. A wider search can still find lower ones. A sputtered or ALD film isn't made so, and its structure may differ.", "known_errors": "An initial-state shift can have the wrong sign beside a defect: in our first 450 or so defects, r²SCAN's hole added 0.4 to 1.0 eV at a hydroxyl, and took 0.3 to 1.0 eV from a metal with trapped electrons, 0.2 ± 0.1 from a hydride's metal and 0.1 ± 0.2 from an O beside a vacancy. Beside a charged defect that was alone, with no free carriers, the shifts would be roughly 0.2 eV higher for each positive charge and lower for each negative one, which can be 100% of them, and that isn't added. The few drawn atoms leave the zero of the shifts with a hole unsure by about 0.04 eV, or 8% of a shift of 0.5 eV. In five defects' cells, a cutoff of 600 eV or four k-points moved r²SCAN's shifts by at most 0.01 eV, or 2% of their mean size. Between gases, such shifts were within about 5% of those of PySCF with all electrons, though each metal had only two or three gases. No larger cell was tried, and no second code has repeated a film.", "lab_check": "Against hydroxyls' measured O 1s shifts in eight crystalline hydroxides and oxyhydroxides, r²SCAN's were 14% (0.16 eV) off on average, mostly too small, which passes our bar of 25%. LAK's and HSE06's were 12% off. In amorphous InGaZnO₄, ZnGa₂O₄ and ZnAl₂O₄, seven separations of O 1s from a metal's line, less the same in that metal's own oxide, were 92% (0.23 eV) off in r²SCAN, which misses that bar, though the sources themselves scatter by 0.1 to 0.3 eV. The shifts of metal–metal bonds in GaSe and InSe had the right sign and were 33% too small, but are too few for a test. No shift at a vacancy or a hydride was checked.", "series": "XPS shifts: added H atoms in amorphous Ga₂O₃", "cell": {"name": "cell 5, site 112", "atoms_with_no_defect": "Ga72 O108", "side_Å": 12.87, "film's_density_g/cm³": 5.26}, "charge": "+1", "hydrogen_is": "a hydroxyl", "atoms_within_4_Å_of_the_defect_or_described_below,_by_their_numbers_in_this_cell,_xyz_in_Å": "H 180: 0.00 0.00 0.00; O 77: 0.16 0.93 0.25; O 172: -0.42 -1.18 -1.48; Ga 56: 1.65 1.71 -0.69; Ga 19: 0.71 1.33 2.01; O 109: 0.84 -0.35 2.64; Ga 50: -0.82 0.28 -2.65; O 89: 0.58 1.48 -2.30; O 100: -2.79 -0.58 0.21; O 153: -1.02 -2.45 1.07; Ga 68: -1.92 -2.06 -0.62; O 120: -1.98 1.45 -1.77; Ga 26: -2.97 1.16 -0.23; Ga 65: -0.51 -1.71 2.72; O 112: 2.31 1.88 1.34; O 149: 3.08 0.60 -1.20; Ga 6: 0.79 -2.40 -2.27; O 145: -1.89 -0.31 2.90; O 79: -0.40 3.60 -0.09; Ga 29: -1.05 3.08 -1.73; Ga 32: 2.39 -1.33 2.56; O 122: -2.68 2.41 1.12; O 146: -0.37 2.17 3.22; O 179: 3.40 -1.67 1.13", "about_this_form": ["The film doesn't go back once this defect is undone, so its changes include a lasting rearrangement."], "atoms": [{"line": "O 1s of atom 77", "is": "a hydroxyl's O", "neighbours_(and_how_many_O_each_metal_has)": "Ga at 1.88 Å (4 O), Ga at 1.94 Å (5 O); H at 0.976 Å", "from_the_defect_Å": 0.98, "in_the_perfect_film": "Ga at 1.85 Å (4 O), Ga at 1.86 Å (4 O), Ga at 1.92 Å (5 O)", "moved_from_there_Å": 0.19, "initial-state_shift_in_r²SCAN_eV": 1.05, "of_which_the_change_from_the_perfect_film_eV": 0.66, "shift_with_the_hole_eV": {"r²SCAN": 1.68, "LAK": 1.82, "HSE06": 1.72}}, {"line": "Ga 2p of atom 19", "is": "the most changed metal within 4 Å", "neighbours": "O at 1.80, 1.82, 1.82 and 1.88 Å; nearest metal Ga at 2.89 Å", "from_the_defect_Å": 2.51, "in_the_perfect_film": "O at 1.80, 1.82, 1.82 and 1.85 Å; nearest metal Ga at 2.85 Å", "moved_from_there_Å": 0.04, "initial-state_shift_in_r²SCAN_eV": 0.41, "of_which_the_change_from_the_perfect_film_eV": 0.26, "shift_with_the_hole_eV": {"r²SCAN": 0.49, "LAK": 0.46, "HSE06": 0.51}}], "other_atoms_within_4_Å": {"columns": "the atom (and its neighbours), its distance from the defect in Å, its initial-state shift in r²SCAN, and the change in that from the perfect film, in eV", "rows": ["O 172 (Ga3) 1.94 0.86 0.27", "Ga 56 (5 O) 2.48 0.53 0.10", "O 109 (Ga3) 2.79 0.38 0.04", "Ga 50 (4 O) 2.79 0.47 0.11", "O 89 (Ga3) 2.80 0.10 0.17", "O 100 (Ga3) 2.86 0.41 0.07", "O 153 (Ga3) 2.86 0.03 0.09", "Ga 68 (5 O) 2.89 0.47 0.11", "O 120 (Ga3) 3.02 0.73 0.05", "Ga 26 (4 O) 3.20 0.45 0.06", "Ga 65 (5 O) 3.25 0.16 0.00", "O 112 (Ga3) 3.27 0.20 0.04", "O 149 (Ga3) 3.36 0.61 0.10", "Ga 6 (4 O) 3.40 0.22 0.05", "O 145 (Ga3) 3.48 0.33 -0.04", "O 79 (Ga3) 3.63 0.15 0.18", "Ga 29 (4 O) 3.69 0.27 0.02", "Ga 32 (4 O) 3.74 0.20 -0.02", "O 122 (Ga3) 3.78 0.39 0.00", "O 146 (Ga3) 3.89 0.87 0.18", "O 179 (Ga2) 3.96 0.17 -0.09"]}, "initial-state_shifts_in_r²SCAN_of_the_cell's_107_O_other_than_a_hydroxyl's": {"mean_change_from_the_perfect_film_of_the_13_within_4_Å_eV": 0.08, "greatest_eV": {"here": 1.4, "at_the_same_sites_in_the_perfect_film": 1.3}, "number_over_+0.8_eV": {"here": 3, "at_the_same_sites_in_the_perfect_film": 1}}, "rough_addition_to_the_shifts_beside_the_defect_if_it_were_alone,_with_no_background_or_free_carriers,_as_a_point_charge_in_the_film's_calculated_static_permittivity_eV": 0.23, "mean_seconds_for_one_hole_on_16_vCPUs,_with_the_last_two_starting_from_r²SCAN's_orbitals": {"the start in PBEsol": 311, "r²SCAN": 431, "LAK": 440, "HSE06": 2477}, "run_times": ["r²SCAN ground state, with core levels and field gradients, in VASP, 2 runs (180 to 181 atoms): 764 to 773 s each on 16 vCPUs (AMD EPYC).", "single points with a core hole in r²SCAN, then LAK, then HSE06, in VASP, 2 runs (181 atoms): 2,864 to 4,458 s each on 16 vCPUs (AMD EPYC).", "LAK ground state, with core levels and field gradients, in VASP (181 atoms): 717 s on 16 vCPUs (Intel Xeon).", "HSE06 ground state, with core levels and field gradients, in VASP (181 atoms): 2,233 s on 16 vCPUs (AMD EPYC)."]}